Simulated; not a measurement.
{"formula": "Ca2AgSn2", "space_group": "C2/m", "property": "Bader charges", "method": {"name": "r²SCAN, with Bader's analysis of the density", "program": "our DFT code", "known_error": "In our tests on over 100 crystals, our DFT code's and VASP's mean charges of an element differed by 0.01 e in the median, and by about 0.3 e at most, in perchlorates, where our DFT code's match a calculation with all the electrons."}, "notes": ["Sites are numbered by element in the order of the structure's list, and are given only where an element's atoms differ by 0.05 e or more.", "A Bader charge is not an oxidation state: in a salt it's usually smaller, and in an alloy it also counts how the atoms share the space.", "Our own script averages the atoms' charges, and gives any maximum of the density on a bond between two like atoms of a non-metal or metalloid to those atoms.", "Electrons between the atoms, as in an electride, count as an atom's unless the density has a maximum there.", "The values leave out spin–orbit coupling."], "values": {"mean_charges_e": {"Ca": 1.38, "Ag": -0.72, "Sn": -1.02}, "charges_of_unlike_sites_e": {"Sn1": -0.65, "Sn2": -1.39}, "mean_basin_volumes_Å3": {"Ca": 15.7, "Ag": 27.3, "Sn": 38.3}}, "structure": {"cell": {"a": 11.369, "b": 4.74, "c": 11.274, "beta": 117.15}, "sites": [["Ca", "4i", 0.016, 0, 0.3334], ["Ca", "4i", 0.1821, 0, 0.1056], ["Ag", "4i", 0.2785, 0, 0.6554], ["Sn", "4i", 0.358, 0, 0.434], ["Sn", "4i", 0.475, 0, 0.1161]], "relaxed_in": "r²SCAN", "starting_structure": "a calculated one from the Alexandria database"}, "ground_state": {"method": "r²SCAN", "program": "our DFT code", "energy_above_hull_meV_per_atom": 10, "magnetic_order": "none"}, "run_times": {"this_property": ["Our DFT code, r²SCAN single point with Bader charges (10 atoms, 450 k-points): 20 s on 16 vCPUs (AMD EPYC)."]}}